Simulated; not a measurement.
{"formula": "Cs2BaNp2S7", "space_group": "I4/mmm", "property": "Bader charges", "method": {"name": "r²SCAN+rVV10, with Bader's analysis of the density", "program": "our DFT code", "known_error": "In our tests on over 100 crystals, our DFT code's and VASP's mean charges of an element differed by 0.01 e in the median, and by about 0.3 e at most, in perchlorates, where our DFT code's match a calculation with all the electrons."}, "notes": ["Sites are numbered by element in the order of the structure's list, and are given only where an element's atoms differ by 0.05 e or more.", "A Bader charge is not an oxidation state: in a salt it's usually smaller, and in an alloy it also counts how the atoms share the space.", "Our own script averages the atoms' charges, and gives any maximum of the density on a bond between two like atoms of a non-metal or metalloid to those atoms.", "The values leave out spin–orbit coupling.", "The remaining notes are on the crystal's structure and ground state.", "A partly filled 5f shell has several states in r²SCAN, and a calculation can end in one that is up to 0.1 eV per atom above the lowest, with another gap and another ranking of the magnetic orders.", "The ground state's moments on neptunium are the spins alone, without the orbital moments that spin–orbit coupling brings. The real moments on neptunium, and their order, may be quite different, or they may vanish.", "r²SCAN puts the filled 5f levels of neptunium too high and the empty ones too low, so the real gap may be much wider than r²SCAN's.", "With spin–orbit coupling a gap in r²SCAN+rVV10 is usually too narrow, so it needn't be nearer the real one than the gap without.", "r²SCAN+rVV10 can choose the wrong magnetic order, or give one to a crystal that really has none."], "caution": "The crystal's structure or ground state is in some doubt; see the notes after the results.", "values": {"mean_charges_e": {"Cs": 0.82, "Ba": 1.57, "Np": 2.02, "S": -1.04}, "charges_of_unlike_sites_e": {"S1": -0.95, "S2": -0.96, "S3": -1.09}, "mean_basin_volumes_Å3": {"Cs": 38.7, "Ba": 28.1, "Np": 17.8, "S": 31.7}}, "structure": {"cell": {"a": 5.23, "c": 27.024}, "sites": [["Cs", "4e", 0, 0, 0.1836], ["Ba", "2a", 0, 0, 0], ["Np", "4e", 0, 0, 0.4052], ["S", "2b", 0, 0, 0.5], ["S", "4e", 0, 0, 0.3148], ["S", "8g", 0, 0.5, 0.0854]], "relaxed_in": "r²SCAN+rVV10", "starting_structure": "a calculated one from the Alexandria database"}, "ground_state": {"method": "r²SCAN+rVV10", "program": "our DFT code", "energy_above_hull_meV_per_atom": 70, "magnetic_order": "antiferromagnetic"}, "notes_on_the_results": {"notes": ["The remaining notes are on the crystal's structure and ground state.", "In its magnetic order, a distortion strains the crystal by up to 0.5% and shifts atoms by up to 0.02 Å, which is averaged out in the structure that is given."]}, "run_times": {"this_property": ["Our DFT code, r²SCAN+rVV10 single point with Bader charges (24 atoms, 60 k-points, spin-polarised): 2.5 min on 16 vCPUs (Intel Xeon)."]}}